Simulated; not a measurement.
{"formula": "Bi4Ti3O12", "space_group": "Aea2", "property": "refractive index and optical absorption", "method": {"name": "r²SCAN by independent particles, moved to HSE06's gap, without excitons, local fields, phonons or spin–orbit coupling", "program": "dft", "known_error": "In our tests on 54 crystals with direct gaps over 1.2 eV, it missed the refractive index measured below the gap by 3% on average, while Abbe numbers were about a quarter too high, and absorption near the edge was often only half the measured."}, "notes": ["If p, d or f levels of Bi form a band edge, spin–orbit coupling mixes them, which can brighten a weak or forbidden transition, though not one that parity forbids, and can shrink the spread between polarisations.", "The onsets share the error of HSE06's gap. In our tests on 25 oxides of early transition metals to which it gave 2 to 4 eV, HSE06 missed the measured gap, mostly an edge of absorption, by 0.4 eV on average, and was usually too wide.", "Coordinates of k are in the reciprocal axes of the conventional cell.", "The remaining notes are on the crystal's structure and ground state.", "With spin–orbit coupling a gap in r²SCAN is usually too narrow, so it needn't be nearer the real one than the gap without."], "caution": "Some of these results are doubtful; see the notes after them.", "structure": {"cell": {"a": 5.424, "b": 33.015, "c": 5.476}, "sites": [["Bi", "8b", 0.0005, 0.0662, 0], ["Bi", "8b", 0.0231, 0.2114, 0.0206], ["Ti", "4a", 0, 0, 0.4551], ["Ti", "8b", 0.0019, 0.3723, 0.9496], ["O", "8b", 0.0579, 0.1801, 0.4411], ["O", "8b", 0.0703, 0.4416, 0.9041], ["O", "8b", 0.2059, 0.3766, 0.6389], ["O", "8b", 0.2272, 0.11, 0.701], ["O", "8b", 0.2393, 0.2501, 0.7439], ["O", "8b", 0.2453, 0.0092, 0.1688]], "relaxed_in": "r²SCAN", "starting_structure": "a calculated one from the Materials Project"}, "values": {"refractive_index_at_long_wavelengths": 2.38, "electronic_permittivity": 5.67, "refractive_index_at_589_nm": 2.47, "refractive_index_at_589_nm_by_polarisation": {"along a": 2.51, "along b": 2.45, "along c": 2.44}, "birefringence_at_long_wavelengths": 0.062, "birefringence_at_589_nm": 0.075, "abbe_number": 22, "onset_of_direct_absorption_at_1_per_μm_eV": 4.13, "onset_above_band_gap_eV": 0.26, "onset_of_direct_absorption_at_10_per_μm_eV": 4.53, "direct_absorption_at_589_nm_per_μm": 0, "efficiency_of_an_ideal_solar_cell_0.5_μm_thick_by_direct_absorption_percent": 0.0}, "measured": ["Measured on Bi4Ti3O12 (phase not stated): refractive index 2.59 (single crystal).", "Measured on Bi4Ti3O12 (phase not stated): refractive index 2.6725 (at 589 nm)."], "ground_state": {"method": "r²SCAN", "program": "dft", "energy_above_hull_meV_per_atom": 0, "magnetic_order": "none"}, "notes_on_the_results": {"notes": ["Every transition is moved up by 1.05 eV, which makes the least direct gap 4.04 eV, as in HSE06. The band gap in HSE06 is 3.87 eV, and without phonons nothing is absorbed between the two.", "The transition across r²SCAN's least direct gap, at the zone-boundary point k = (0, 1, 0), is forbidden or nearly so: its Kane energy 2|p|²/m is under 0.01 eV. The first transition at that point whose mean Kane energy is 1 eV or more lies 0.88 eV higher.", "Some polarisation reaches 1 per μm at 4.10 eV, and at 4.25 eV all of them do, a spread of 0.14 eV. By axis, it is first reached at 4.10 eV along a, 4.25 eV along b and 4.17 eV along c.", "Up to 11 eV, the mean ε₂, smoothed, has peaks of 9.1 at 5.9 eV and 8.9 at 7.8 eV.", "Spin–orbit coupling, which is left out, narrows the least direct gap by 0.42 eV, and may move the onsets by as much.", "The remaining notes are on the crystal's structure and ground state.", "The ground state's band edges weren't searched for again with spin–orbit coupling, so its gap with that may be too wide.", "Without spin–orbit coupling, a wide gap in r²SCAN of an oxide of Bi is typically within about 10% of the measured edge of absorption."]}, "run_times": {"this_property": ["HSE06 single point with band energies (38 atoms, 36 k-points, bands at 3 k-points): 4.7 min on 32 vCPUs (Intel Xeon).", "r²SCAN single point with independent-particle optics, 2 runs (38 atoms, 48 k-points): 48 s (1 k-point for the optics, 88 empty bands) and 17 min (138 empty bands) on 16 vCPUs (Intel Xeon).", "Together these used 7.4 vCPU-hours."]}}